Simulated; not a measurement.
{"formula": "HfZr3C2Sb2", "space_group": "P3m1", "property": "plasma frequency and Fermi velocity", "method": {"name": "r²SCAN", "program": "The DFT code and BoltzTraP2 26.3.1", "known_error": "In our tests on 28 metals, its plasma frequencies missed the measured ones by 13% in the median and were mostly too high, most of all in the magnets Fe and FeSn, at 1.7 and 2.6 times the measured."}, "notes": ["BoltzTraP2 interpolated the bands from 1117 irreducible k-points. The sums over the Fermi surface are at 300 K, without spin–orbit coupling. The plasma frequency is Drude's, unscreened. All electrons are taken to have one mean free path λ, which isn't calculated. Correlations that make electrons heavier are left out."], "structure": {"cell": {"a": 3.449, "c": 13.873}, "sites": [["Hf", "1a", 0, 0, 0], ["Zr", "1a", 0, 0, 0.3234], ["Zr", "1b", "1/3", "2/3", 0.4995], ["Zr", "1b", "1/3", "2/3", 0.8262], ["C", "1c", "2/3", "1/3", 0.4113], ["C", "1c", "2/3", "1/3", 0.9166], ["Sb", "1a", 0, 0, 0.6629], ["Sb", "1b", "1/3", "2/3", 0.1603]], "relaxed_in": "r²SCAN", "starting_structure": "a calculated one from the Open Quantum Materials Database"}, "values": {"plasma_frequency_eV": 4.85, "rms_fermi_velocity_1e5_m_per_s": 5.84, "resistivity_times_mean_free_path_1e-16_ohm_m2": 12.7, "lowest_plasma_frequency_eV": 3.76, "highest_plasma_frequency_eV": 5.31, "resistivity_times_mean_free_path_along_best_axis_1e-16_ohm_m2": 10.6, "resistivity_times_mean_free_path_along_worst_axis_1e-16_ohm_m2": 20.7}, "ground_state": {"method": "r²SCAN", "program": "dft", "energy_above_hull_meV_per_atom": 47, "magnetic_order": "none"}, "notes_on_the_results": {"notes": ["The plasma frequency is 5.31 eV in the ab plane and 3.76 along c, with a root mean square of 4.85. On their own k-mesh, these sums have 0.47 states per eV and atom at the Fermi level.", "The resistivity times λ is 10.6 × 10⁻¹⁶ Ω m² in the ab plane and 20.7 along c, with a harmonic mean of 12.7."]}, "run_times": {"this_property": ["r²SCAN single point with band energies (8 atoms, 432 k-points, bands at 88 k-points): 36 s on 4 vCPUs (AMD EPYC).", "r²SCAN single point with band energies, 6 runs (8 atoms, 432 k-points): from 10 s (bands at 180 k-points) to 28 s (bands at 1,117 k-points) on 16 vCPUs (AMD EPYC), summing to 2.0 min.", "BoltzTraP2, band interpolation and Boltzmann transport, 4 runs (8 atoms, 7 bands): from 5 s (88 irreducible k-points) to 9 s (1,117 irreducible k-points) on 4 vCPUs (AMD EPYC), summing to 26 s.", "Together these used 36 vCPU-minutes."]}}